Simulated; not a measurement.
{"formula": "Cu2O", "space_group": "P2_1/m", "property": "surface energy and work function", "of": {"face": "(1 1 -1)", "terminations": ["half a plane of O, with 2 Cu at 0.99 Å beneath it as cut", "half a plane of O, with 2 Cu at 0.25 Å beneath it as cut"]}, "method": {"name": "r²SCAN on a slab", "program": "dft", "known_error": "In our r²SCAN tests, work functions were 0.2 eV too low on average and up to 0.7 (37 faces of 16 crystals), and five elements' mean surface energies within 21% of measurement; compounds' are untested."}, "notes": ["The surface stress is rough: in our test on one face of a metal, it went from 0.8 to 1.9 N/m with the mesh and the thickness.", "The cut leaves half of one plane on each side, and a face that ends in a whole plane can have very different values.", "The slab's two sides differ, so its energy and stress are their means, and any pair of numbers is in the order of the terminations.", "The slab is bare and stoichiometric. A learned potential (PET-OMat) chose its cut and starting positions, from which r²SCAN relaxed it, with its middle held. A reconstruction may have been missed, and no other thickness was tried.", "The remaining notes are on the crystal's structure and ground state.", "r²SCAN binds monovalent Cu in oxides too weakly against divalent Cu and the metal, by about 0.1 eV for each Cu atom in our test against measurement. So it makes Cu₂O unstable against CuO and Cu, though the real one is stable.", "r²SCAN puts Cu's and Ag's filled d levels too high, so such a compound's gap is typically 0.8 to 1.5 eV too narrow, and can close."], "caution": "Some of these results are doubtful; see the notes after them.", "structure": {"cell": {"a": 3.211, "b": 5.191, "c": 4.547, "beta": 99.09}, "sites": [["Cu", "2a", 0, 0, 0], ["Cu", "2d", 0.5, 0, 0.5], ["O", "2e", 0.1433, 0.25, 0.2929]], "relaxed_in": "r²SCAN", "starting_structure": "a calculated one from the Open Quantum Materials Database", "slab": {"atoms": 60, "thickness_A": 12.3, "surface_cell": {"a": 6.9, "b": 8.92, "gamma": 79.8}}}, "values": {"mean_surface_energy_J_per_m2": 0.55, "work_function_eV": null, "mean_tensile_surface_stress_averaged_over_directions_N_per_m": 0.3, "outer_atoms_move_out_from_slab_middle_A": [{"O": -0.35}, {"O": 0.58}]}, "ground_state": {"method": "r²SCAN", "program": "dft", "energy_above_hull_meV_per_atom": 162, "magnetic_order": "none"}, "notes_on_the_results": {"notes": ["The crystal has next to no gap, but the slab has one of 0.28 eV, and its Fermi level is taken at the middle of that. So its levels are unreliable, and aren't given as values.", "Relaxing forms new Cu–O bonds of 1.80 Å in place of severed ones.", "It moves Cu atoms by up to 2.1 Å, so the values are of a face that has rearranged, and may no longer end as it was cut.", "The cut breaks 6.6 Cu–Cu (2.60 Å) and 6.6 Cu–O (1.86 to 1.88 Å) bonds per nm², for the two new faces together.", "Another cut of this face, which the learned potential puts about as low or lower, wasn't calculated to the end or failed a check.", "The remaining notes are on the crystal's structure and ground state.", "The crystal's relaxation began in space group P2_1 with 6 atoms in the primitive cell, and ended within 0.03 Å of the higher symmetry of space group P2_1/m.", "Another structure of this formula, a measured one (COD 9007497) in space group Pn-3m, lies 136 meV per atom below the crystal."]}, "run_times": {"this_property": ["The learned potential PET-OMat, first guess at the structure, which DFT may not use (6 atoms): 6 s on 4 vCPUs (AMD EPYC).", "The learned potential PET-OMat, screening and relaxations of candidate slabs, 4 runs (at most 112 atoms): from 2.0 min (1 face) to 9.0 min (14 faces) on 16 vCPUs (AMD EPYC), summing to 17 min.", "r²SCAN relaxation in a fixed cell, 6 runs (cell with vacuum): from 67 s (30 atoms, 56 k-points, 6 steps) to 3.9 min (72 atoms, 20 k-points, 6 steps) on 16 vCPUs (AMD EPYC), summing to 18 min.", "r²SCAN single point, 11 runs: from 20 s (6 atoms, 2,772 k-points) to 3.6 min (72 atoms, 42 k-points, cell with vacuum) on 16 vCPUs (AMD EPYC), summing to 19 min.", "r²SCAN single point with band energies, 5 runs (cell with vacuum): from 72 s (30 atoms, 132 k-points, bands at 28 k-points) to 4.5 min (60 atoms, 56 k-points, bands at 20 k-points) on 16 vCPUs (AMD EPYC), summing to 18 min.", "Together these used 19 vCPU-hours.", "These runs were for 6 cuts of its faces together."]}}